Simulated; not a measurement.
{"formula": "BaLa3Ru", "space_group": "Amm2", "property": "plasma frequency and Fermi velocity", "method": {"name": "r²SCAN", "program": "The DFT code and BoltzTraP2 26.3.1", "known_error": "In our tests on 28 metals, its plasma frequencies missed the measured ones by 13% in the median and were mostly too high, most of all in the magnets Fe and FeSn, at 1.7 and 2.6 times the measured."}, "notes": ["BoltzTraP2 interpolated the bands from 1616 irreducible k-points. The sums over the Fermi surface are at 300 K, without spin–orbit coupling. The plasma frequency is Drude's, unscreened. All electrons are taken to have one mean free path λ, which isn't calculated. Correlations that make electrons heavier are left out.", "These are the figures of the magnetic order that is given, and can change much with that order.", "The remaining notes are on the crystal's structure and ground state.", "r²SCAN can give a metal moments that are too large, or that the real one lacks, and can choose the wrong order."], "caution": "The crystal's structure or ground state is in some doubt; see the notes after the results.", "structure": {"cell": {"a": 4.253, "b": 8.381, "c": 21.943}, "sites": [["Ba", "2a", 0, 0, 0], ["Ba", "2a", 0, 0, 0.2287], ["La", "2a", 0, 0, 0.4719], ["La", "2a", 0, 0, 0.7348], ["La", "4e", 0.5, 0.2159, 0.6048], ["La", "4e", 0.5, 0.2273, 0.8599], ["Ru", "2a", 0, 0, 0.6056], ["Ru", "2a", 0, 0, 0.8494]], "relaxed_in": "r²SCAN", "starting_structure": "a calculated one from the Alexandria database"}, "values": {"plasma_frequency_eV": 1.89, "rms_fermi_velocity_1e5_m_per_s": 2.6, "resistivity_times_mean_free_path_1e-16_ohm_m2": 39.5, "lowest_plasma_frequency_eV": 1.76, "highest_plasma_frequency_eV": 2.06, "resistivity_times_mean_free_path_along_best_axis_1e-16_ohm_m2": 33.3, "resistivity_times_mean_free_path_along_worst_axis_1e-16_ohm_m2": 45.1, "spin_polarisation_of_current_percent": -18}, "ground_state": {"method": "r²SCAN", "program": "dft", "energy_above_hull_meV_per_atom": 66, "magnetic_order": "ferromagnetic", "kind_of_order_is_decided_in_this_method": false}, "notes_on_the_results": {"notes": ["The plasma frequency is 2.06 eV along a, 1.82 along b and 1.76 along c, with a root mean square of 1.89.", "The resistivity times λ is 33.3 × 10⁻¹⁶ Ω m² along a, 42.1 along b and 45.1 along c, with a harmonic mean of 39.5.", "The mean plasma frequency is 1.21 eV for the majority spin and 1.45 eV for the minority spin, which add in squares. In these sums the two spins have 0.38 and 0.41 states per eV and atom, with root-mean-square velocities of 2.38 and 2.78 × 10⁵ m/s. With one relaxation time, the current's spin polarisation is 18%, in favour of the minority spin.", "The remaining notes are on the crystal's structure and ground state.", "The magnetic order is undecided, since a rougher run with opposed spins, which are slight within the atomic spheres, ended near or below parallel spins and wasn't followed up."]}, "run_times": {"this_property": ["r²SCAN single point with band energies, 11 runs (10 atoms, 240 k-points, spin-polarised): from 2.0 min (bands at 320 k-points) to 7.9 min (bands at 272 k-points) on 16 vCPUs, summing to 53 min.", "BoltzTraP2, band interpolation and Boltzmann transport, 5 runs (10 atoms): from 4 s (18 bands, 45 irreducible k-points) to 15 s (19 bands, 1,616 irreducible k-points) on 4 vCPUs, summing to 38 s.", "Together these used 14 vCPU-hours."]}}